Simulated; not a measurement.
{"formula": "CaTi2Bi2O", "space_group": "P4/mmm", "property": "electric field gradients and quadrupole couplings", "method": {"name": "r²SCAN", "program": "dft", "known_error": "In our tests on 74 crystals, none a known magnet or with a U, 83 quadrupole couplings lay typically 10% from the measured ones, but small ones can be far off, and in four salts with nearly degenerate d orbitals Fe's Mössbauer splittings were mostly 1.6 to 3 times too large."}, "notes": ["The gradients are for atoms at rest. Vzz is the tensor's principal value of largest size. A coupling is the size of eQVzz/h, for the isotope's tabulated quadrupole moment Q (Stone, IAEA, INDC(NDS)-0833, 2021, and for Bi arXiv:2503.19488). The gradients are calculated with harder PAW data than usual, which can change the gradients at elements other than Bi by about a tenth.", "Spin–orbit coupling is left out, which can move the gradients at and beside Bi. In our tests it moved some heavy elements' by next to nothing, and Bi's in Bi₂Se₃ by over half.", "The remaining notes are on the crystal's structure and ground state.", "r²SCAN can give a metal moments that are too large, or that the real one lacks, and can choose the wrong order."], "caution": "Some of these results are doubtful; see the notes after them.", "structure": {"cell": {"a": 4.056, "c": 8.138}, "sites": [["Ca", "1a", 0, 0, 0], ["Ti", "2e", 0, 0.5, 0.5], ["Bi", "2h", 0.5, 0.5, 0.233], ["O", "1b", 0, 0, 0.5]], "relaxed_in": "r²SCAN", "starting_structure": "a calculated one, made by putting other elements into a structure from the Materials Project or the Crystallography Open Database and relaxing it with the learned potential PET-OMat"}, "values": {"sites": {"Ca": {"Vzz_1e21_V_per_m2": 0.21, "asymmetry": 0.69, "isotope": "43Ca", "quadrupole_coupling_size_MHz": 0.21, "highest_NQR_line_MHz": 0.043}, "Ti": {"Vzz_1e21_V_per_m2": 7.98, "asymmetry": 0.39, "isotope": "49Ti", "quadrupole_coupling_size_MHz": 47.6, "highest_NQR_line_MHz": 10.1}, "Bi": {"Vzz_1e21_V_per_m2": -10.3, "asymmetry": 0.83, "Vzz_axis": "at 27° to its shortest bond (to Ti)", "isotope": "209Bi", "quadrupole_coupling_size_MHz": 105, "highest_NQR_line_MHz": 16.5}, "O": {"Vzz_1e21_V_per_m2": 1.21, "asymmetry": 0.95, "isotope": "17O", "quadrupole_coupling_size_MHz": 0.75, "highest_NQR_line_MHz": 0.2}}}, "ground_state": {"method": "r²SCAN", "program": "dft", "energy_above_hull_meV_per_atom": 54, "magnetic_order": "antiferromagnetic"}, "notes_on_the_results": {"notes": ["By Löwdin's projections, Bi's p orbital along the axis of Vzz holds 1.31 electrons, and the two across it 1.31 each on average. These counts move charge from anions to cations, so they compare only between sites with like neighbours, and to about 0.03 electron. In our tests an imbalance of under 0.2 electron followed the gradient poorly.", "At Ca, Ti and O, a coarser mesh of k-points may change the gradient by up to a quarter, or by 0.04 × 10²¹ V/m² where it is small.", "The gradients are those of the magnetic state, whose order, uneven filling of the orbitals or slight distortion can give a site a gradient or an asymmetry that the structure's symmetry forbids. Where it makes a site's atoms differ, the largest is given. Vzz runs from +6.56 to +7.98 at Ti. An NQR line leaves out the hyperfine field of that order, which would split it.", "Where the asymmetry is near 1, Vzz's sign and axis say little.", "The remaining notes are on the crystal's structure and ground state.", "In its magnetic order, a distortion strains the crystal by up to 1.1% and shifts atoms by up to 0.05 Å, which is averaged out in the structure that is given."]}, "run_times": {"this_property": ["r²SCAN single point with electric field gradients, 2 runs (12 atoms, spin-polarised, 800 eV cutoff): 2.3 min (350 k-points) and 4.1 min (720 k-points) on 16 vCPUs (AMD EPYC).", "r²SCAN single point (12 atoms, 400 k-points, spin-polarised): 74 s on 16 vCPUs (AMD EPYC).", "Together these used 2.1 vCPU-hours."]}}